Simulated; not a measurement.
{"formula": "KHg5Cl11", "space_group": "C2/m", "property": "Bader charges", "method": {"name": "r²SCAN+rVV10, with Bader's analysis of the density", "program": "our DFT code", "known_error": "In our tests on over 100 crystals, our DFT code's and VASP's mean charges of an element differed by 0.01 e in the median, and by about 0.3 e at most, in perchlorates, where our DFT code's match a calculation with all the electrons."}, "notes": ["Sites are numbered by element in the order of the structure's list, and are given only where an element's atoms differ by 0.05 e or more.", "A Bader charge is not an oxidation state: in a salt it's usually smaller, and in an alloy it also counts how the atoms share the space.", "Our own script averages the atoms' charges, and gives any maximum of the density on a bond between two like atoms of a non-metal or metalloid to those atoms.", "The values leave out spin–orbit coupling.", "The remaining notes are on the crystal's structure and ground state.", "The gap of a halide in r²SCAN+rVV10 is typically 25 to 35% too narrow, by our tests."], "structure": {"cell": {"a": 11.513, "b": 13.869, "c": 6.423, "beta": 117.82}, "sites": [["K", "2a", 0, 0, 0], ["Hg", "2b", 0, 0.5, 0], ["Hg", "8j", 0.1854, 0.1703, 0.6872], ["Cl", "2c", 0, 0, 0.5], ["Cl", "4i", 0.3494, 0, 0.6031], ["Cl", "8j", 0.0764, 0.2216, 0.2938], ["Cl", "8j", 0.2079, 0.3771, 0.9185]], "relaxed_in": "r²SCAN+rVV10", "starting_structure": "a calculated one from the Materials Project"}, "values": {"mean_charges_e": {"K": 0.89, "Hg": 0.9, "Cl": -0.49}, "charges_of_unlike_sites_e": {"Cl1": -0.7, "Cl2": -0.45, "Cl3": -0.48, "Cl4": -0.47}, "mean_basin_volumes_Å3": {"K": 22.8, "Hg": 21.8, "Cl": 29.0}}, "ground_state": {"method": "r²SCAN+rVV10", "program": "our DFT code", "energy_above_hull_meV_per_atom": 0, "magnetic_order": "none"}, "run_times": {"this_property": ["Our DFT code, r²SCAN+rVV10 single point with Bader charges (17 atoms, 90 k-points): 23 s on 16 vCPUs (Intel Xeon)."]}}